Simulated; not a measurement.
{"material": "amorphous Sn₅₉Zn₄₁ oxide", "family": "amorphous oxide semiconductors", "design": {"base": "Sn", "second": "Zn", "second_percent": 41, "third": null, "third_percent": 0, "fourth": null, "fourth_percent": 0}, "nominal_atomic_percent": {"O": 61.39, "Sn": 22.78, "Zn": 15.83}, "method": "One cell of this glass, which learned potentials quenched from the melt and DFT then relaxed. One cell's values scatter about the glass's. Springs kept the hot anions from pairing. So fast a quench leaves more disorder than a real glass has, and the composition may really crystallise or unmix. VASP then calculated the cells in r²SCAN+rVV10 at one k-point, without spin. A learned potential proposes how the ions follow a strain or a field, and directions in which it slides are pinned. That can leave one cell's modulus a fifth too high. The moduli are Voigt's averages, an upper bound. Neighbours are counted within 1.32 times the cation's usual distance to its three nearest anions, and their means are over the cations. The mean bond length averages each kind of bond's median. The formation energy is from the elements' crystals and molecules, with no correction. The electrons' responses are plain r²SCAN's. The spectrum is of independent electrons on a finer mesh, with the empty bands raised by HSE06's shift. Tauc's line is fitted where α is 30,000 to 200,000 per cm, and no gap is given where it ends well below the cells' lowest transitions. The index is at 633 nm, from ε∞ in a finite field, with that spectrum's dispersion.", "check_against_measurements": {"summary": "Against measurements on dense films and bulk glasses of oxides and oxynitrides, this method's mean error, and its root-mean-square error in a change, were: density 1% low and 5% (45 cases); Young's modulus 18% low and 21% (29 cases); index 1% high and 3% (34 cases); dielectric constant κ 3% low and 37% (76 cases); Tauc gap 13% low and 23% (31 cases, and 1 with no value). Over amorphous materials of all sorts, they were 1% high and 2% for 50 bond lengths, and 1% high and 13% for 53 coordination numbers. No formation energy or thermal conductivity was compared.", "properties": {"density": {"bar": "met", "least_change_taken_as_resolved": "12%"}, "Young's modulus": {"bar": "missed, with an error in a change of 21% (23% among films), against a bar of 11% and 64% for predicting no change", "least_change_taken_as_resolved": "26%"}, "refractive index": {"bar": "missed, with an error in a change of 4.1% among films, against a bar of 3.5% and 19% for predicting no change", "least_change_taken_as_resolved": "7%"}, "dielectric constant κ": {"bar": "missed, with an error in a change of 37% (45% among films), against a bar of 15% and 90% for predicting no change", "least_change_taken_as_resolved": "57%"}, "mean bond length": {"bar": "missed, with an error in a change of 2.7% among films, against a bar of 2% and 22% for predicting no change", "least_change_taken_as_resolved": "4%"}, "mean coordination number": {"bar": "missed, with an error in a change of 13% (15% among films), against a bar of 10% and 69% for predicting no change", "least_change_taken_as_resolved": "17%"}}}, "atoms_in_the_cell": {"O": 62, "Sn": 23, "Zn": 16}, "density_g_per_cm3": 6.261, "youngs_modulus_gpa": 114.189, "mean_coordination": 5.231, "mean_bond_length_angstrom": 2.04, "formation_energy_ev_per_atom": -1.686, "static_dielectric_constant": 14.535, "bulk_modulus_gpa": 95.867, "shear_modulus_gpa": 43.869, "hse06_gap_between_levels_at_gamma_ev": 2.162, "failures": [], "structure_from_the_learned_potential": {"cubic_cell_side_angstrom": 10.83, "positions_angstrom": {"O": [[0.629, 4.372, 5.339], [1.205, 7.563, 1.159], [1.344, 2.198, 6.716], [3.094, 0.102, 5.159], [4.473, 8.51, 5.162], [9.246, 9.417, 3.54], [7.558, 7.424, 4.328], [10.341, 0.186, 5.318], [1.914, 8.532, 9.541], [0.93, 8.735, 3.896], [1.236, 3.651, 9.169], [0.074, 9.096, 7.189], [5.911, 0.567, 3.071], [0.9, 3.432, 1.232], [3.799, 7.51, 7.944], [3.085, 2.676, 3.697], [2.242, 7.238, 5.712], [8.135, 4.937, 4.775], [8.75, 7.531, 1.257], [5.561, 9.721, 8.189], [8.323, 8.544, 6.682], [7.626, 4.358, 2.071], [4.217, 10.72, 10.634], [3.361, 4.677, 6.886], [6.263, 2.469, 0.941], [10.818, 10.256, 1.657], [9.555, 2.987, 7.031], [1.171, 6.207, 8.075], [2.917, 9.956, 7.717], [6.347, 6.967, 2.143], [3.773, 2.05, 8.596], [6.683, 1.346, 9.398], [8.616, 0.162, 7.661], [5.528, 0.811, 6.047], [3.95, 8.33, 2.581], [8.488, 1.042, 1.802], [5.014, 3.912, 9.847], [1.74, 0.966, 0.094], [3.263, 0.099, 2.588], [10.095, 7.56, 9.358], [7.586, 8.004, 9.309], [2.576, 5.75, 10.721], [8.624, 5.601, 7.709], [4.902, 5.647, 4.575], [6.943, 6.023, 10.58], [9.241, 9.944, 10.253], [10.45, 5.49, 0.024], [0.706, 1.588, 3.28], [8.75, 2.156, 4.107], [2.295, 5.782, 2.982], [0.527, 0.433, 8.581], [5.71, 3.04, 3.923], [4.659, 7.846, 10.813], [10.237, 6.302, 2.948], [3.617, 2.604, 0.813], [9.676, 1.718, 10.375], [6.162, 6.548, 6.742], [8.629, 4.058, 9.794], [10.133, 6.998, 5.502], [6.396, 3.465, 6.998], [6.652, 9.898, 0.788], [4.532, 5.127, 1.658]], "Sn": [[10.452, 8.326, 2.172], [4.914, 1.759, 10.246], [6.777, 7.995, 0.466], [7.178, 2.223, 2.758], [2.854, 9.35, 3.936], [3.965, 9.164, 9.393], [10.482, 3.47, 10.449], [6.104, 4.46, 0.645], [4.146, 6.535, 6.202], [8.148, 6.167, 2.85], [10.037, 8.979, 5.348], [1.83, 8.146, 7.49], [9.81, 0.574, 3.231], [2.166, 1.727, 1.867], [1.384, 4.305, 7.257], [3.391, 6.793, 1.425], [8.722, 6.103, 9.647], [1.007, 6.798, 10.075], [4.58, 1.318, 4.341], [8.179, 6.568, 6.044], [0.053, 0.154, 10.559], [9.14, 9.15, 8.448], [10.27, 1.163, 7.099]], "Zn": [[6.674, 0.764, 7.577], [5.635, 7.594, 3.845], [7.961, 3.634, 8.015], [4.725, 3.597, 7.851], [2.932, 3.894, 10.357], [9.509, 3.623, 5.171], [0.728, 5.21, 1.943], [3.86, 4.465, 3.382], [7.823, 0.533, 10.802], [4.957, 10.334, 1.647], [2.328, 0.981, 8.078], [4.488, 10.055, 6.482], [0.906, 6.264, 4.55], [1.49, 2.458, 4.819], [6.307, 8.052, 7.827], [6.279, 4.285, 5.288]]}}, "structure_relaxed_by_dft": {"cubic_cell_side_angstrom": 10.814, "positions_angstrom": {"O": [[0.633, 4.359, 5.324], [1.22, 7.572, 1.15], [1.349, 2.19, 6.709], [3.104, 0.128, 5.133], [4.461, 8.5, 5.165], [9.217, 9.396, 3.516], [7.555, 7.416, 4.339], [10.294, 0.18, 5.314], [1.904, 8.537, 9.524], [0.921, 8.73, 3.898], [1.221, 3.647, 9.155], [0.07, 9.066, 7.161], [5.872, 0.582, 3.057], [0.848, 3.406, 1.261], [3.787, 7.469, 7.953], [3.094, 2.669, 3.69], [2.242, 7.209, 5.7], [8.135, 4.928, 4.776], [8.747, 7.498, 1.213], [5.559, 9.698, 8.183], [8.297, 8.534, 6.674], [7.632, 4.355, 2.062], [4.193, 10.703, 10.601], [3.355, 4.652, 6.87], [6.249, 2.47, 0.946], [10.806, 10.25, 1.647], [9.558, 3.007, 7.057], [1.164, 6.192, 8.063], [2.917, 9.925, 7.67], [6.353, 6.968, 2.146], [3.764, 2.045, 8.584], [6.67, 1.355, 9.397], [8.6, 0.165, 7.654], [5.545, 0.818, 6.042], [3.945, 8.305, 2.591], [8.489, 1.059, 1.792], [5.007, 3.909, 9.821], [1.716, 1.021, 0.066], [3.192, 0.052, 2.528], [10.092, 7.558, 9.348], [7.581, 8.012, 9.303], [2.58, 5.74, 10.699], [8.624, 5.602, 7.739], [4.9, 5.643, 4.568], [6.9, 6.034, 10.54], [9.221, 9.925, 10.248], [10.454, 5.48, 0.021], [0.713, 1.567, 3.29], [8.737, 2.155, 4.108], [2.293, 5.765, 2.971], [0.53, 0.393, 8.548], [5.721, 3.058, 3.929], [4.644, 7.849, 10.807], [10.224, 6.307, 2.942], [3.603, 2.611, 0.816], [9.662, 1.703, 10.305], [6.159, 6.509, 6.745], [8.581, 4.065, 9.843], [10.12, 6.979, 5.503], [6.412, 3.428, 6.997], [6.639, 9.892, 0.809], [4.547, 5.129, 1.654]], "Sn": [[10.436, 8.318, 2.148], [4.898, 1.755, 10.241], [6.761, 7.996, 0.465], [7.172, 2.233, 2.748], [2.842, 9.351, 3.92], [3.956, 9.145, 9.366], [10.457, 3.456, 10.439], [6.108, 4.458, 0.627], [4.142, 6.517, 6.199], [8.138, 6.159, 2.859], [10.004, 8.958, 5.329], [1.822, 8.127, 7.468], [9.795, 0.574, 3.23], [2.155, 1.719, 1.862], [1.375, 4.295, 7.243], [3.383, 6.776, 1.426], [8.714, 6.116, 9.681], [1.017, 6.791, 10.057], [4.596, 1.352, 4.363], [8.178, 6.547, 6.057], [0.062, 0.141, 10.524], [9.133, 9.139, 8.435], [10.252, 1.169, 7.092]], "Zn": [[6.672, 0.783, 7.578], [5.628, 7.601, 3.841], [7.952, 3.647, 8.044], [4.73, 3.581, 7.834], [2.925, 3.886, 10.316], [9.51, 3.617, 5.171], [0.713, 5.189, 1.947], [3.872, 4.455, 3.37], [7.815, 0.536, 10.781], [4.917, 10.299, 1.638], [2.334, 0.964, 8.049], [4.508, 10.037, 6.463], [0.909, 6.247, 4.535], [1.502, 2.446, 4.813], [6.311, 8.031, 7.813], [6.282, 4.295, 5.306]]}}, "run_times": ["melt and quench on the learned potential PET-MAD-S 1.6 (with VASP's single points, to correct its pressure), 6 runs (101 atoms): 2,566 to 8,201 s each on 16 vCPUs (AMD EPYC, Intel Xeon).", "r²SCAN+rVV10 relaxation in VASP, 6 runs (101 atoms): 639 to 5,220 s each on 16 vCPUs (AMD EPYC, Intel Xeon).", "r²SCAN response to a field in VASP, 4 runs (101 atoms): 1,847 to 2,637 s each on 16 vCPUs (AMD EPYC).", "r²SCAN+rVV10 force constants in VASP, 4 runs (101 atoms): 1,510 to 3,048 s each on 16 vCPUs (AMD EPYC).", "r²SCAN+rVV10 elastic constants in VASP, 6 runs (101 atoms): 2,369 to 3,392 s each on 16 vCPUs (AMD EPYC, Intel Xeon).", "HSE06 levels in VASP, 4 runs (101 atoms): 202 to 362 s each on 16 vCPUs (AMD EPYC, Intel Xeon).", "r²SCAN optical spectrum in VASP, 4 runs (101 atoms): 1,348 to 2,323 s each on 16 vCPUs (AMD EPYC, Intel Xeon)."]}